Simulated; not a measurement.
{"formula": "Ga2S3", "space_group": "Cc", "property": "second-order optical susceptibility", "method": {"name": "r²SCAN perturbation theory to third order, for the electrons at low frequency with the ions held", "program": "The DFT code, with our own scripts for the figures over directions", "known_error": "In our tests on 17 crystals with gaps over 1.5 eV in r²SCAN, a main entry was typically 15% from the one measured with infrared light and at worst 3 times it, in NaNO₂, and small entries were far rougher."}, "notes": ["The response has local fields but no excitons, and keeps r²SCAN's own gap, which is about 2.5 eV on its k-mesh, though a mesh can miss the band edges.", "d is half of χ⁽²⁾, in Voigt's notation with x along a, y along b and z normal to both. Symmetry, and Kleinman's at low frequency, gives the entries that aren't listed, and all change sign in the inverted crystal.", "A powder's d is Kurtz and Perry's root mean square over orientations, which ignores phase matching. The largest d is a size, without its sign.", "The remaining notes are on the crystal's structure and ground state.", "A crystal with this formula and space group has been made, but this one began from another, predicted structure, and needn't have the same arrangement of atoms.", "The gap in r²SCAN is typically 20 to 30% too narrow, by our tests."], "structure": {"cell": {"a": 6.416, "b": 11.271, "c": 6.377, "beta": 108.69}, "sites": [["Ga", "4a", 0, 0.0841, 0], ["Ga", "4a", 0.0325, 0.2531, 0.5038], ["S", "4a", 0.1381, 0.413, 0.3655], ["S", "4a", 0.1489, 0.251, 0.8872], ["S", "4a", 0.1527, 0.0795, 0.3826]], "relaxed_in": "r²SCAN", "starting_structure": "a calculated one from the Materials Project"}, "values": {"powder_d_pm_per_V": 18.3, "largest_d_with_pump_and_harmonic_polarised_alike_pm_per_V": 27.4, "light_polarised_for_that_d": "at θ = 1° from z and φ = 0° from x", "d_pm_per_V": {"d33": 27.4, "d11": -18.2, "d12": 18.0, "d32": -12.4, "d31": -9.84, "d13": 1.24}, "refractive_indices_for_light_polarised": {"along b": 2.345, "at θ = 57° from z and φ = 0° from x": 2.346, "at θ = 33° from z and φ = 180° from x": 2.388}, "miller_ratio_pm_per_V": 0.192}, "ground_state": {"method": "r²SCAN", "program": "dft", "energy_above_hull_meV_per_atom": 0, "magnetic_order": "none"}, "notes_on_the_results": {"notes": ["Miller's ratio is the powder's d over the cube of the mean linear susceptibility. The run bounds its own numerical error at 0.01 pm/V in an entry of d."]}, "run_times": {"this_property": ["r²SCAN DFPT Raman tensors and χ⁽²⁾ with their ground state (10 atoms, 4×4×4 k-mesh, 6×6×6 k-mesh for the density and further k-points of its own for the field's response): 3.2 min on 16 vCPUs (Intel Xeon)."]}}